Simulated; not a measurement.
{"formula": "MoS2", "space_group": "P6_3/mmc", "property": "surface energy and band edges", "of": {"face": "(0 0 0 1)", "termination": "S, with Mo at 1.56 Å beneath it as cut"}, "method": {"name": "r²SCAN+rVV10 on a slab, with HSE06 for the band edges that are marked so", "program": "dft", "known_error": "In our tests on ten faces, ionisation energies were on average 0.4 eV off in HSE06 and 0.8 in r²SCAN, and up to 1.1 and 1.7 too low (MgO), and seven faces' affinities 0.3 and 0.4 eV off on average, and up to 0.9 and 1.2; the surface energy is untested."}, "notes": ["Layers, chains or molecules can stay where the learned potential left them, with forces under the limit, so the outer atoms' moves are unsure.", "The cut breaks no bond between nearest neighbours.", "The slab is bare and stoichiometric. A learned potential (PET-OMat) chose its cut and starting positions, from which r²SCAN+rVV10 relaxed it, with its middle held. A reconstruction may have been missed.", "The remaining notes are on the crystal's structure and ground state.", "A crystal with this formula and space group has been made, but this one began from another, predicted structure, and needn't have the same arrangement of atoms.", "The gap in r²SCAN+rVV10 is typically 20 to 30% too narrow, by our tests."], "values": {"surface_energy_J_per_m2": 0.13, "cleavage_energy_meV_per_A2": 15.8, "ionisation_energy_eV": 5.73, "electron_affinity_eV": 4.4, "ionisation_energy_hse06_eV": 5.96, "electron_affinity_hse06_eV": 4.21, "gap_at_face_eV": 1.33, "tensile_surface_stress_averaged_over_directions_N_per_m": 0.0, "outer_atoms_move_out_from_slab_middle_A": {"S": 0.0}}, "measured": ["Measured on MoS2 (P63/mmc): electron affinity 4 eV.", "Measured on MoS2 (2H monolayer, P63/mmc): ionisation energy 6.02 eV (monolayer, UPS)."], "structure": {"cell": {"a": 3.171, "c": 13.567}, "sites": [["Mo", "2c", "1/3", "2/3", 0.25], ["S", "4e", 0, 0, 0.1353]], "relaxed_in": "r²SCAN+rVV10", "starting_structure": "a calculated one from the Alexandria database", "slab": {"atoms": 12, "thickness_A": 27.1, "surface_cell": {"a": 3.17, "b": 3.17, "gamma": 120.0}}}, "ground_state": {"method": "r²SCAN+rVV10", "program": "dft", "energy_above_hull_meV_per_atom": 24, "magnetic_order": "none"}, "notes_on_the_results": {"notes": ["The remaining notes are on the crystal's structure and ground state.", "The crystal lies 24 meV per atom above another structure of this formula, a measured one (COD 1531960) in space group P6_3/mmc too but with its atoms arranged differently."]}, "run_times": {"this_property": ["The learned potential PET-OMat, first guess at the structure, which DFT may not use (6 atoms): 10 s on 4 vCPUs (AMD EPYC).", "The learned potential PET-OMat, screening and relaxations of candidate slabs (at most 128 atoms, 15 faces): 4.5 min on 16 vCPUs (AMD EPYC).", "r²SCAN+rVV10 relaxation in a fixed cell, 2 runs (36 k-points, cell with vacuum, 2 steps): 7 s (6 atoms) and 11 s (12 atoms) on 4 vCPUs (AMD EPYC).", "r²SCAN+rVV10 single point, 4 runs: from 4 s (6 atoms, 16 k-points, cell with vacuum) to 7 s (6 atoms, 49 k-points, cell with vacuum) on 4 vCPUs (AMD EPYC), summing to 23 s.", "r²SCAN+rVV10 single point with band energies, 3 runs: from 6 s (6 atoms, 98 k-points, bands at 1 k-point) to 9 s (12 atoms, 49 k-points, bands at 19 k-points, cell with vacuum) on 4 vCPUs (AMD EPYC), summing to 23 s.", "HSE06 single point with band energies (6 atoms, 162 k-points, bands at 1 k-point): 9 s on 16 vCPUs (AMD EPYC).", "HSE06 single point (6 atoms, 16 k-points, cell with vacuum): 8 s on 16 vCPUs (AMD EPYC).", "Together these used 81 vCPU-minutes."]}}